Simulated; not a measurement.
{"formula": "HgGa2Te4", "space_group": "I-4", "property": "effective masses", "method": {"name": "r²SCAN+rVV10 without spin–orbit coupling or phonons, as the bare bands' conductivity masses, averaged over each edge's carriers at 300 K", "program": "The DFT code and BoltzTraP2 26.3.1", "known_error": "In our tests against HSE06 with spin–orbit coupling, r²SCAN's mean masses were 8% off for the electrons of 12 semiconductors and 13% off for the holes of nine, which were mostly too light."}, "notes": ["A carrier's mass is the harmonic mean over directions.", "The distance to the next band is the least at one k-point, among the states within 0.1 eV of the edge.", "Spin–orbit coupling on its heavy atoms can change the masses markedly.", "Spin–orbit coupling splits a degenerate valence top, and can make the holes' density-of-states mass lighter.", "The remaining notes are on the crystal's structure and ground state.", "Without spin–orbit coupling, a narrow gap in r²SCAN+rVV10 of a compound of Sb, Te, Hg or Tl can be too wide as well as too narrow.", "With spin–orbit coupling a gap in r²SCAN+rVV10 is usually too narrow, so it needn't be nearer the real one than the gap without."], "values": {"electron_mass_mₑ": 0.17, "electron_masses_by_direction_mₑ": {"in the ab plane": 0.15, "along c": 0.24}, "electron_density_of_states_mass_mₑ": 0.25, "effective_density_of_conduction_states_at_300_K_per_cm3": 3.1e+18, "conduction_bottom_at": "Γ", "distance_to_the_next_conduction_band_eV": 0.42, "hole_mass_mₑ": 0.46, "hole_masses_by_direction_mₑ": {"in the ab plane": 0.44, "along c": 0.51}, "hole_density_of_states_mass_mₑ": 0.96, "effective_density_of_valence_states_at_300_K_per_cm3": 2.3e+19, "valence_top_at": "Γ", "distance_to_the_next_valence_band_eV": 0.0}, "structure": {"cell": {"a": 6.147, "c": 11.787}, "sites": [["Hg", "2a", 0, 0, 0], ["Ga", "2b", 0, 0, 0.5], ["Ga", "2c", 0, 0.5, 0.25], ["Te", "8g", 0.2223, 0.2491, 0.6392]], "relaxed_in": "r²SCAN+rVV10", "starting_structure": "a calculated one from the Materials Project"}, "ground_state": {"method": "r²SCAN+rVV10", "program": "dft", "energy_above_hull_meV_per_atom": 0, "magnetic_order": "none"}, "notes_on_the_results": {"notes": ["Two bands meet at the valence top."]}, "run_times": {"this_property": ["r²SCAN+rVV10 single point with band energies (7 atoms, 4×4×4 k-mesh, bands at 39 k-points): 21 s on 4 vCPUs (AMD EPYC).", "r²SCAN+rVV10 single point with band energies, 5 runs (7 atoms, 4×4×4 k-mesh): from 16 s (bands at 263 k-points) to 22 s (bands at 320 k-points) on 16 vCPUs (AMD EPYC), summing to 94 s.", "BoltzTraP2, band interpolation and Boltzmann transport (7 atoms, 4 bands, 758 irreducible k-points): 27 s on 4 vCPUs (AMD EPYC).", "Together these used 28 vCPU-minutes."]}}